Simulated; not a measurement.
{"formula": "RbInGa2I8", "space_group": "P-3", "property": "orbital make-up of the electronic states", "method": {"name": "r²SCAN+rVV10, with Löwdin's projections of the states", "program": "our DFT code", "known_error": "In our tests on 61 crystals, our DFT code and VASP agreed within 0.05 eV on a centre and 1 point on a share nine times in ten, but another choice of orbitals often changes a share by 10 to 60% of itself, and typically moves a centre by 0.1 eV, or by 0.3 for an early metal's d and 0.7 for a metal's p."}, "notes": ["Our DFT code projects the states on free atoms' orbitals, made orthogonal by Löwdin's method, and our own script averages over energy, so counts and shares are approximate.", "A shell's centre is the mean energy of the middle 80% of its filled states, over all its element's atoms, and its marks are the means around their 10% and 90% points. Its count includes its share of the bonds, so a formally empty shell has one too.", "Energies are from the valence-band top, and states are counted down to −17 eV. A shell may have gaps between its marks, so its centre is a mean and needn't be a level. Weight in a distant band can pull a mark far out, and the centre too.", "The shares of the highest filled and the lowest empty state are means over any states that are degenerate with them. Those within 0.3 eV can differ, since a flatter band nearby can outweigh that state.", "The rest of the states lies in shells that aren't named, such as most elements' outer s, or in no orbital, as between the atoms. Most metals' empty p shells aren't projected on, so their neighbours' counts and shares take in part of that weight.", "These states are calculated without spin–orbit coupling, which would split I 5p, In 5p and Rb 4p.", "The remaining notes are on the crystal's structure and ground state.", "The gap of a halide in r²SCAN+rVV10 is typically 25 to 35% too narrow, by our tests."], "values": {"filled_shells": {"Rb 4p": {"electrons_per_atom": 6.0, "centre_eV": -11.09, "lower_mark_eV": -11.1, "upper_mark_eV": -11.1}, "In 5s": {"electrons_per_atom": 1.9, "centre_eV": -2.63, "lower_mark_eV": -4.7, "upper_mark_eV": -0.1}, "In 5p": {"electrons_per_atom": 1.0, "centre_eV": null, "lower_mark_eV": null, "upper_mark_eV": -1.5}, "Ga 4s": {"electrons_per_atom": 1.1, "centre_eV": -7.5, "lower_mark_eV": -13.0, "upper_mark_eV": -5.9}, "Ga 4p": {"electrons_per_atom": 1.8, "centre_eV": null, "lower_mark_eV": null, "upper_mark_eV": -2.4}, "I 5p": {"electrons_per_atom": 5.2, "centre_eV": -2.06, "lower_mark_eV": -4.0, "upper_mark_eV": -1.0}}, "shares_within_0.3_eV_of_the_valence_band_top_percent": {"I 5p": 61, "In 5s": 35, "Ga 4p": 2, "the rest": 2}, "shares_within_0.3_eV_of_the_conduction_band_bottom_percent": {"I 5p": 43, "Ga 4s": 35, "In 5p": 10, "Ga 4p": 1, "the rest": 10}, "shares_of_the_highest_filled_state_percent": {"I 5p": 63, "In 5s": 34, "Ga 4s": 1, "the rest": 2}, "shares_of_the_lowest_empty_state_percent": {"I 5p": 41, "Ga 4s": 34, "In 5p": 13, "Ga 4p": 1, "the rest": 11}}, "structure": {"cell": {"a": 7.352, "c": 11.208}, "sites": [["Rb", "1a", 0, 0, 0], ["In", "1b", 0, 0, 0.5], ["Ga", "2d", "1/3", "2/3", 0.2284], ["I", "2d", "1/3", "2/3", 0.001], ["I", "6g", -0.0064, 0.3459, 0.3012]], "relaxed_in": "r²SCAN+rVV10", "starting_structure": "a calculated one from the Alexandria database"}, "ground_state": {"method": "r²SCAN+rVV10", "program": "our DFT code", "energy_above_hull_meV_per_atom": 31, "magnetic_order": "none"}, "notes_on_the_results": {"notes": ["Part of In 5p lies far down, among the s bands, which pull its lower mark down to −12.5 eV, and can pull its centre too, which comes out at −3.86 eV, so neither is given as a value.", "Part of Ga 4p lies far down, among the s bands, which pull its lower mark down to −12.3 eV, and can pull its centre too, which comes out at −5.67 eV, so neither is given as a value.", "The highest energy at which Rb 4p holds most of the states is −11.06 eV, and the next band begins 4.65 eV above that."]}, "run_times": {"this_property": ["Our DFT code, r²SCAN+rVV10 single point with density of states (12 atoms, 48 k-points, 405-point k-mesh for the density of states): 51 s on 16 vCPUs (Intel Xeon)."]}}